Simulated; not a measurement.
{"material": "amorphous Si₈₅Mg₁₅ oxynitride with 79% N", "family": "silicate glasses and oxynitrides", "design": {"base": "Si", "second": "Mg", "second_percent": 15, "third": null, "third_percent": 0, "fourth": null, "fourth_percent": 0, "nitrogen": 79}, "nominal_atomic_percent": {"Mg": 6.45, "N": 45.04, "O": 11.97, "Si": 36.54}, "method": "One cell of this glass, which learned potentials quenched from the melt and DFT then relaxed. One cell's values scatter about the glass's. Springs kept the hot anions from pairing. So fast a quench leaves more disorder than a real glass has, and the composition may really crystallise or unmix. VASP then calculated the cells in r²SCAN+rVV10 at one k-point, without spin. A cell counts as relaxed if no force is over 0.15 eV/Å. A learned potential proposes how the ions follow a strain or a field, and directions in which it slides are pinned. That can leave one cell's modulus a fifth too high. The moduli are Voigt's averages, an upper bound. Neighbours are counted within 1.32 times the cation's usual distance to its three nearest anions, and their means are over the cations. The mean bond length averages each kind of bond's median. The formation energy is from the elements' crystals and molecules, whose runs had their own cutoff and k-meshes, with no correction. The electrons' responses are plain r²SCAN's. The spectrum is of independent electrons on a finer mesh, with the empty bands raised by HSE06's shift. Tauc's line is fitted where α is 30,000 to 200,000 per cm, and no gap is given where it ends well below the cells' lowest transitions. The index is at 633 nm, from ε∞ in a finite field, with that spectrum's dispersion.", "check_against_measurements": {"summary": "Against measurements on dense films and bulk glasses of oxides and oxynitrides, this method's mean error, and its root-mean-square error in a change, were: density 1% low and 5% (45 cases); Young's modulus 18% low and 21% (29 cases); index 1% high and 3% (34 cases); dielectric constant κ 3% low and 37% (76 cases); Tauc gap 13% low and 23% (31 cases, and 1 with no value). Over amorphous materials of all sorts, they were 1% high and 2% for 50 bond lengths, and 1% high and 13% for 53 coordination numbers. No formation energy or thermal conductivity was compared.", "properties": {"density": {"bar": "met", "least_change_taken_as_resolved": "12%"}, "Young's modulus": {"bar": "missed, with an error in a change of 21% (23% among films), against a bar of 11% and 64% for predicting no change", "least_change_taken_as_resolved": "26%"}, "refractive index": {"bar": "missed, with an error in a change of 4.1% among films, against a bar of 3.5% and 19% for predicting no change", "least_change_taken_as_resolved": "7%"}, "dielectric constant κ": {"bar": "missed, with an error in a change of 37% (45% among films), against a bar of 15% and 90% for predicting no change", "least_change_taken_as_resolved": "45%"}, "Tauc gap": {"bar": "missed, with an error in a change of 23%, against a bar of 9% and 39% for predicting no change", "least_change_taken_as_resolved": "26%"}, "mean bond length": {"bar": "missed, with an error in a change of 2.7% among films, against a bar of 2% and 22% for predicting no change", "least_change_taken_as_resolved": "4%"}, "mean coordination number": {"bar": "missed, with an error in a change of 13% (15% among films), against a bar of 10% and 69% for predicting no change", "least_change_taken_as_resolved": "17%"}}}, "atoms_in_the_cell": {"Mg": 7, "N": 46, "O": 12, "Si": 37}, "density_g_per_cm3": 2.986, "youngs_modulus_gpa": 210.333, "mean_coordination": 4.159, "mean_bond_length_angstrom": 1.798, "formation_energy_ev_per_atom": -1.471, "static_dielectric_constant": 8.453, "refractive_index": 1.939, "tauc_gap_ev": 4.936, "bulk_modulus_gpa": 136.404, "shear_modulus_gpa": 84.607, "electronic_dielectric_constant": 3.666, "hse06_gap_between_levels_at_gamma_ev": 4.494, "failures": [], "structure_from_the_learned_potential": {"cubic_cell_side_angstrom": 10.447, "positions_angstrom": {"Mg": [[7.289, 9.636, 4.037], [1.11, 1.956, 1.146], [5.719, 3.84, 10.443], [9.142, 9.568, 1.726], [8.47, 3.477, 2.959], [2.517, 3.902, 4.827], [0.828, 3.152, 8.573]], "N": [[2.794, 8.397, 2.63], [10.059, 1.361, 8.19], [6.454, 1.11, 4.358], [0.193, 4.538, 4.811], [9.727, 4.905, 2.007], [2.122, 3.285, 6.941], [1.849, 1.55, 9.62], [5.977, 9.815, 8.89], [6.539, 2.639, 8.791], [10.08, 7.845, 2.338], [10.351, 1.82, 5.391], [7.623, 2.311, 1.668], [4.717, 8.371, 0.521], [8.079, 3.478, 4.986], [2.143, 4.444, 2.899], [10.055, 0.573, 0.572], [2.636, 6.211, 0.724], [4.543, 4.602, 7.956], [4.691, 1.243, 10.36], [9.247, 3.736, 7.423], [7.752, 0.691, 9.84], [7.825, 1.159, 6.891], [6.101, 5.752, 9.934], [7.497, 8.254, 0.27], [0.022, 2.471, 2.845], [8.749, 5.68, 9.678], [2.701, 1.094, 1.822], [5.943, 3.219, 6.133], [1.099, 7.23, 4.655], [4.047, 10.219, 3.869], [7.47, 6.224, 1.946], [3.842, 3.625, 0.776], [4.481, 6.027, 2.31], [5.084, 2.02, 2.599], [1.886, 0.404, 6.779], [3.526, 2.149, 5.012], [5.796, 8.067, 3.117], [9.13, 2.988, 10.016], [1.885, 5.541, 8.371], [6.876, 10.168, 1.97], [7.072, 5.578, 7.183], [1.889, 7.932, 7.124], [9.926, 6.357, 6.961], [4.142, 1.719, 7.786], [1.066, 10.09, 3.545], [3.359, 9.702, 8.833]], "O": [[7.342, 9.042, 5.797], [8.93, 6.426, 4.259], [4.885, 7.386, 8.248], [8.473, 9.056, 8.203], [3.862, 7.814, 5.148], [8.991, 0.19, 3.488], [6.258, 5.49, 4.395], [0.756, 9.551, 8.851], [0.752, 4.467, 10.358], [2.895, 5.617, 5.959], [9.859, 9.823, 6.26], [0.559, 7.123, 9.541]], "Si": [[6.102, 1.041, 9.422], [8.281, 9.851, 6.753], [3.653, 7.347, 1.428], [6.611, 1.291, 2.534], [4.259, 8.582, 3.794], [0.194, 0.739, 6.673], [10.348, 1.016, 3.806], [2.633, 10.303, 2.866], [7.106, 2.045, 5.614], [6.16, 8.784, 1.427], [2.036, 9.476, 7.822], [0.824, 6.86, 7.933], [6.014, 6.324, 2.997], [2.927, 4.697, 7.385], [8.673, 1.637, 0.503], [9.562, 4.495, 0.206], [4.674, 1.354, 4.125], [2.924, 1.809, 6.541], [4.704, 8.738, 9.199], [4.001, 2.025, 1.304], [5.266, 3.028, 7.671], [9.681, 3.382, 5.709], [10.245, 6.205, 5.221], [5.653, 5.911, 8.326], [3.279, 4.862, 1.734], [7.544, 9.446, 9.44], [9.106, 6.467, 2.602], [0.543, 4.085, 3.065], [6.825, 4.622, 5.679], [1.551, 5.884, 9.992], [0.433, 0.56, 9.501], [2.482, 7.2, 5.702], [3.408, 0.983, 9.216], [0.956, 8.326, 3.3], [7.436, 6.484, 0.148], [8.689, 5.376, 7.857], [8.477, 2.232, 8.293]]}}, "structure_relaxed_by_dft": {"cubic_cell_side_angstrom": 10.439, "positions_angstrom": {"Mg": [[7.285, 9.624, 4.018], [1.115, 1.942, 1.149], [5.711, 3.841, 10.424], [9.13, 9.559, 1.717], [8.458, 3.484, 2.958], [2.493, 3.897, 4.844], [0.807, 3.136, 8.565]], "N": [[2.789, 8.408, 2.63], [10.053, 1.353, 8.176], [6.457, 1.11, 4.35], [0.201, 4.533, 4.813], [9.723, 4.908, 2.005], [2.11, 3.282, 6.942], [1.846, 1.548, 9.624], [5.977, 9.807, 8.913], [6.53, 2.632, 8.792], [10.06, 7.847, 2.344], [10.332, 1.817, 5.384], [7.62, 2.317, 1.658], [4.715, 8.36, 0.512], [8.074, 3.479, 4.988], [2.146, 4.428, 2.908], [10.051, 0.567, 0.573], [2.615, 6.213, 0.748], [4.54, 4.596, 7.95], [4.688, 1.242, 10.363], [9.24, 3.728, 7.421], [7.77, 0.705, 9.802], [7.807, 1.144, 6.886], [6.098, 5.747, 9.922], [7.5, 8.247, 0.264], [0.009, 2.471, 2.833], [8.746, 5.672, 9.661], [2.708, 1.095, 1.835], [5.944, 3.209, 6.133], [1.106, 7.221, 4.645], [4.052, 10.218, 3.876], [7.459, 6.219, 1.941], [3.84, 3.627, 0.779], [4.475, 6.028, 2.308], [5.088, 2.028, 2.599], [1.882, 0.402, 6.765], [3.529, 2.154, 5.014], [5.794, 8.067, 3.104], [9.135, 2.984, 10.008], [1.9, 5.559, 8.376], [6.875, 10.169, 1.948], [7.065, 5.568, 7.181], [1.897, 7.926, 7.114], [9.923, 6.348, 6.955], [4.135, 1.72, 7.784], [1.062, 10.088, 3.548], [3.362, 9.7, 8.817]], "O": [[7.327, 9.015, 5.772], [8.923, 6.411, 4.26], [4.876, 7.379, 8.238], [8.461, 9.037, 8.181], [3.868, 7.802, 5.136], [8.976, 0.189, 3.475], [6.243, 5.488, 4.392], [0.761, 9.541, 8.84], [0.756, 4.46, 10.348], [2.88, 5.607, 5.957], [9.843, 9.807, 6.238], [0.551, 7.125, 9.544]], "Si": [[6.103, 1.04, 9.429], [8.261, 9.831, 6.731], [3.649, 7.349, 1.43], [6.613, 1.297, 2.529], [4.266, 8.583, 3.79], [0.189, 0.731, 6.658], [10.333, 1.019, 3.796], [2.633, 10.297, 2.878], [7.104, 2.04, 5.61], [6.159, 8.781, 1.413], [2.039, 9.469, 7.807], [0.821, 6.868, 7.932], [6.009, 6.32, 2.989], [2.92, 4.692, 7.39], [8.677, 1.635, 0.505], [9.557, 4.492, 0.208], [4.677, 1.361, 4.124], [2.918, 1.806, 6.538], [4.696, 8.731, 9.188], [4.001, 2.029, 1.311], [5.262, 3.023, 7.667], [9.676, 3.379, 5.712], [10.245, 6.199, 5.218], [5.649, 5.907, 8.315], [3.276, 4.862, 1.742], [7.551, 9.438, 9.429], [9.095, 6.466, 2.601], [0.542, 4.082, 3.062], [6.813, 4.619, 5.675], [1.549, 5.884, 9.992], [0.433, 0.554, 9.493], [2.486, 7.192, 5.692], [3.406, 0.987, 9.216], [0.947, 8.327, 3.303], [7.435, 6.477, 0.139], [8.686, 5.366, 7.85], [8.459, 2.205, 8.301]]}}, "run_times": ["melt and quench on the learned potential PET-MAD-S 1.6 (with VASP's single points, to correct its pressure), 6 runs (98 to 102 atoms): 6,856 to 10,928 s each on 4 vCPUs (AMD EPYC).", "r²SCAN+rVV10 relaxation in VASP, 6 runs (98 to 102 atoms): 195 to 355 s each on 16 vCPUs (AMD EPYC, Intel Xeon).", "r²SCAN response to a field in VASP, 4 runs (98 to 102 atoms): 616 to 1,294 s each on 16 vCPUs (AMD EPYC).", "r²SCAN+rVV10 force constants in VASP, 4 runs (98 to 102 atoms): 480 to 744 s each on 16 vCPUs (AMD EPYC).", "r²SCAN+rVV10 elastic constants in VASP, 6 runs (98 to 102 atoms): 547 to 704 s each on 16 vCPUs (AMD EPYC, Intel Xeon).", "HSE06 levels in VASP, 4 runs (98 to 102 atoms): 75 to 144 s each on 16 vCPUs (AMD EPYC, Intel Xeon).", "r²SCAN optical spectrum in VASP, 4 runs (98 to 102 atoms): 301 to 722 s each on 16 vCPUs (AMD EPYC, Intel Xeon)."]}